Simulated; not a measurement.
{"formula": "Ag2ScSn3Se6", "space_group": "C2/m", "property": "optical response and colour of a metal", "method": {"name": "r²SCAN", "program": "dft", "known_error": "In our tests on 21 metals, its reflectance near 633 nm missed the measured one by 4 percentage points in the median, but by 19 to 28 in copper, TiN and AuAl₂, and in an earlier test by 38 in VN."}, "notes": ["The spectrum is that of independent particles, without local fields or spin–orbit coupling. The free electrons' damping isn't calculated, but taken as 0.1 eV. The transitions between bands are smeared by 0.1 eV, and their lifetimes, which would smooth peaks and dips, are left out.", "A reflectance is a flat surface's at normal incidence, and the colour is that of its mirror reflection in daylight. They and ε are means over polarisations. The film is free-standing and has that mean ε, and the sunlight is AM1.5G. The sphere is far smaller than the wavelength, and a value for a range is a mean over photon energy.", "The lowest plasmon is taken as the first energy at which ε₁ rises through zero with an ε₂ under 2, or under 5 if that zero is sharp. The strongest peak of energy loss can lie far higher. Over 8 eV ε₁ often grazes zero, so the plasmon can be many eV wide, and another zero could have counted. Its energy hasn't been tested against measurement."], "structure": {"cell": {"a": 7.079, "b": 12.348, "c": 7.068, "beta": 109.41}, "sites": [["Ag", "4g", 0, 0.3268, 0], ["Sc", "2a", 0, 0, 0], ["Sn", "2d", 0, 0.5, 0.5], ["Sn", "4h", 0, 0.1611, 0.5], ["Se", "4i", 0.2395, 0, 0.7574], ["Se", "8j", 0.2393, 0.156, 0.2289]], "relaxed_in": "r²SCAN", "starting_structure": "a calculated one from the Alexandria database"}, "values": {"unscreened_plasma_energy_of_free_electrons_eV": 2.35, "least_unscreened_plasma_energy_over_polarisations_eV": 2.11, "polarisation_of_plasmon_and_onset": "in the direction in which the crystal conducts best", "lowest_plasmon_eV": 15.8, "interband_onset_eV": null, "reflectance_percent": {"450 nm": 46, "550 nm": 43, "633 nm": 41, "650 nm": 40}, "permittivity_at_633_nm": {"ε1": 17, "ε2": 9.4}, "interband_ε2": {"0.5 eV": 22, "0.75 eV": 7.4, "1 eV": 3.7, "1.25 eV": 2.7, "1.5 eV": 4.0, "2 eV": 10, "3 eV": 18, "5 eV": 8.7}, "colour_CIELAB": {"L*": 71, "a*": 0, "b*": -3, "C*": 4}, "sunlight_absorbed_by_an_opaque_piece_percent": 61, "daylight_through_a_10_nm_film_percent": 30, "width_of_hyperbolic_range_eV": 0.0, "absorption_of_a_small_sphere_in_water_um2_per_um3": {"400 to 700 nm": 7.4, "700 to 1350 nm": 3.4}, "mean_interband_ε2_from_800_to_2500_nm": 6.3}, "ground_state": {"method": "r²SCAN", "program": "dft", "energy_above_hull_meV_per_atom": 55, "magnetic_order": "none"}, "notes_on_the_results": {"notes": ["The free electrons' plasma energy is 2.35 eV (2.6 at 47° from c, 2.3 at 27° from a and 2.1 along b). The plasmon is given for light polarised in the direction in which the crystal conducts best. That polarisation's ε₁ first rises through zero at 1.04 eV, but with an ε₂ of 4.8 that is too damped to count as a plasmon. With such a loss a zero counts only if its width is under a fifth of its energy, and this one's width is 0.28 eV, which depends on the assumed damping. The lowest zero that is sharp, or has little loss, is the plasmon at 15.80 eV.", "Up to 8 eV, the mean ε₂ of the transitions between bands has local peaks of 25 at 0.4 eV and 19 at 3.6 eV. For light polarised in the direction in which the crystal conducts best, the ε₂ of the transitions between bands is already over 1 at 0.3 eV, the lowest energy that is looked at, so no onset is given. A clear window, in which it stays under 1 just above the plasmon, is looked for only where the plasmon lies under 5 eV.", "At 633 nm, depending on the polarisation, the reflectance runs from 37 to 46%, a contrast of 9 points.", "Between 0.5 and 5 eV, a small sphere of it in water absorbs with its most prominent peak at 1.01 eV, where its cross-section for each volume is 6.6 μm² per μm³ and ε is −1.4 + 6.4i for the polarisation that absorbs most. By 5 eV that cross-section has risen further, to 60. The sphere's plasmon needs ε₁ near −3.5 and a small ε₂.", "From 0.61 eV to 1.05 eV, ε₁ is negative for one polarisation and positive for another, and that is the widest of several such stretches. But to count as hyperbolic it has to be larger in size than ε₂ in both, and no such range is 0.05 eV wide. Within that stretch it comes nearest at 0.77 eV, where ε is −9.1 + 12i at 43° from c and 3.8 + 4.5i at 24° from a."]}, "run_times": {"this_property": ["r²SCAN single point with independent-particle optics (12 atoms, 6×6×6 k-mesh, 180 bands, k·p interpolation between the k-points): 1.7 min on 16 vCPUs (Intel Xeon)."]}}